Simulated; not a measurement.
{"formula": "NdB4", "space_group": "P4/mbm", "property": "surface energy and work function", "of": {"face": "(1 1 0)", "terminations": ["Nd2B2, with B at 0.90 Å beneath it as cut", "B, with 2 B at 0.57 Å beneath it as cut"]}, "method": {"name": "r²SCAN on a slab", "program": "our DFT code", "known_error": "In our r²SCAN tests, work functions were 0.2 eV too low on average and up to 0.7 (37 faces of 16 crystals), and five elements' mean surface energies within 21% of measurement; compounds' are untested."}, "notes": ["The surface stress is rough: in our test on one face of a metal, it went from 0.8 to 1.9 N/m with the mesh and the thickness.", "The slab's two sides differ, so its energy and stress are their means, and any pair of numbers is in the order of the terminations.", "The slab is bare and stoichiometric. A learned potential (PET-OMat) chose its cut and starting positions, from which r²SCAN relaxed it, with its middle held. A reconstruction may have been missed, and no other thickness was tried.", "The remaining notes are on the crystal's structure and ground state.", "Nd is calculated as trivalent, with its 4f electrons held in the core, so their moment and levels are left out. Its PAW file is pslibrary's, regenerated with an added f projector that was set by agreement with VASP."], "structure": {"cell": {"a": 7.239, "c": 4.12}, "sites": [["Nd", "4g", 0.1824, 0.6824, 0], ["B", "4e", 0, 0, 0.2051], ["B", "4h", 0.4117, 0.9117, 0.5], ["B", "8j", 0.0388, 0.1737, 0.5]], "relaxed_in": "r²SCAN", "starting_structure": "a measured one from the Crystallography Open Database", "slab": {"atoms": 40, "thickness_A": 10.2, "surface_cell": {"a": 4.12, "b": 10.24, "gamma": 90.0}}}, "values": {"mean_surface_energy_J_per_m2": 2.4, "work_function_eV": [2.66, 4.71], "mean_tensile_surface_stress_averaged_over_directions_N_per_m": 0.2, "outer_atoms_move_out_from_slab_middle_A": [{"Nd": -0.08, "B": -0.23}, {"B": -0.5}]}, "ground_state": {"method": "r²SCAN", "program": "our DFT code", "energy_above_hull_meV_per_atom": 0, "magnetic_order_without_4f_moments": "none"}, "notes_on_the_results": {"notes": ["The cut breaks 47.4 Nd–B (2.78 to 2.92 Å), 11.9 Nd–Nd (3.74 to 3.75 Å) and 7.1 B–B (1.76 to 1.81 Å) bonds per nm², for the two new faces together."]}, "run_times": {"this_property": ["The learned potential PET-OMat, first guess at the structure, which DFT may not use (20 atoms): 10 s on 4 vCPUs (AMD EPYC).", "The learned potential PET-OMat, screening and relaxations of candidate slabs, 4 runs: from 93 s (at most 112 atoms, 1 face) to 4.0 min (at most 112 atoms, 11 faces) on 16 vCPUs (AMD EPYC), summing to 8.8 min.", "Our DFT code, r²SCAN relaxation in a fixed cell, 3 runs (cell with vacuum): from 43 s (40 atoms, 45 k-points, 8 steps) to 1.8 min (100 atoms, 16 k-points, 6 steps) on 16 vCPUs (AMD EPYC), summing to 3.4 min.", "Our DFT code, r²SCAN single point, 6 runs: from 18 s (20 atoms, 1,008 k-points) to 2.0 min (100 atoms, 36 k-points, cell with vacuum) on 16 vCPUs (AMD EPYC), summing to 4.9 min.", "Together these used 4.6 vCPU-hours.", "These runs were for 3 cuts of its faces together."]}}